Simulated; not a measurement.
{"property": "capture of carriers at a defect's level", "host": "α-Al₂O₃", "formula": "Al2O3", "space_group": "R-3c", "defect": "La on a site of Al next to Si on a site of Al", "symbol": "La_Al–Si_Al", "level": "(+3/+2)", "series": ["Capture at the levels of La_Al–Si_Al in α-Al₂O₃", "Capture at the (+3/+2) level of La_Al in α-Al₂O₃, alone and with a neighbouring defect", "Capture at the (+3/+2) level of Si_Al in α-Al₂O₃, alone and with a neighbouring defect"], "method": "Every value is calculated by DFT, and not measured, in our plane-wave PAW DFT code. Each is under its method's name: the screened hybrid HSE06; DD-r²SCAN, which is r²SCAN with a share of 1/ε∞ = 0.322 of unscreened exact exchange; the middle-range hybrid HISS; or plain r²SCAN, whose gap is too narrow. The cell has 190 sites, on r²SCAN's lattice, with one mean-value k-point and smooth cutoffs centred on 510 eV (HSE06 and HISS) and 540 eV (DD-r²SCAN and r²SCAN). Each charge's start came from a search of many sites, shapes and spins in r²SCAN and HSE06, on an earlier build. HSE06 relaxed those starts. To find two states that a downhill path joins, one charge's structure is then given the other charge and relaxed. Each method relaxed both states at those spins, and followed each along the line through the minima, with closed shells kept unpolarised. Lower electronic states were searched for at both minima's structures, and not at the other points. The points take a looser SCF tolerance than the default, which moved a test's energy by under 0.2 meV. Where the carrier leaves its orbital on the defect, the difference of the two curves is extended as a straight line. Levels have Kumagai and Oba's correction (Phys. Rev. B 89, 195205), and count from that method's own band edges. The ions beyond the cell are added, as a second vibration that a point charge displaces, to the relaxation energies, Huang–Rhys factors, light, barriers and cross-sections. Cross-sections follow Alkauskas, Yan and Van de Walle (Phys. Rev. B 90, 075202), on each method's anharmonic curves. All take HSE06's electron–phonon coupling with the bands within 26 meV of the edge, uncorrected for the cell's charge, and a point charge's Sommerfeld factor at HSE06's harmonic mean mass. That analysis is by our own code. There is no spin–orbit coupling, dispersion term, vibrational entropy or narrowing of the gap by vibrations.", "lab_check": {"result": "This kind missed most of the marks that were set before it was compared with measurements. Only its levels passed. The figures are HSE06's, mostly for Si, Ge and GaN, and no gate oxide or silicon nitride was checked.", "levels": "Passed in HSE06 and DD-r²SCAN, and missed in the other two. 55 of 57 were found, and missed by 0.13 eV on average (10% of the gap), and by up to 0.67. DD-r²SCAN's missed by 0.13, HISS's by 0.18 and r²SCAN's by 0.28. Differences within a host missed by 0.14 eV, which is 90% of their mean size, though those over 0.2 eV had the right sign in 93% of pairs. The only three in oxides (Ga₂O₃ and ZnO) were all about 0.4 eV too shallow (34 to 71% of their depth). HSE06's gaps of GaN and AlN are 8% too narrow, and the other hybrids' 5 to 16% too wide. Oxides' gaps may be further off.", "relaxation_energies": "Missed. 20 were too large by 0.17 eV on average (53% of the measured mean), as an offset and not a factor, and the other hybrids' were larger still. In GaN about 0.07 eV of that comes from how the measured ones are defined. Changes within a host were good to 28%, and those over 0.1 eV had the right sign in 96% of pairs. Ten phonon energies were 37% too low, largely as they leave out the ions beyond the cell.", "light": "Missed. All 16 energies were too low, by 0.45 eV on average (17%; DD-r²SCAN's missed by 12% and HISS's by 11%) and by up to 1.3 in ZnO, though changes over 0.2 eV within a host all had the right sign. Ten widths in GaN were within 11% on average, but their order was unreliable.", "cross_sections": "Missed badly. 30 of 44 got a value. The 16 that release under three times their relaxation energy were off by a median factor of 10, and by up to 10⁵. The other 14 were off by a median factor of about 6,000, and by up to 10¹⁰ or more, nearly all too low, as were all 7 at attractive centres.", "barriers": "Missed. The cross-sections' own had a value for only 11, which missed by 0.02 eV on average, or as much as their size. Of the 16 classical barriers on the curves, 8 were under 0.1 eV, and the rest were 0.12 to 2.3 eV. So a high barrier or a small cross-section here doesn't show that the real capture is slow."}, "known_error": "A random sample, of 69 levels of 25 defects, was repeated in HSE06 in a cell about twice as large, at one k-point. In gaps over 2 eV the levels moved by 0.3% of the gap on average, the relaxation energies by 1.5% of their mean and the barriers by 5% of theirs. In narrower gaps those were 1.3%, 7% and 27%, the last mostly in a few cases. Cross-sections typically moved under twofold, but at worst by over 10⁵ (in Ge). By the later, fuller set of those repeats, about one in nine distances between the minima, and one in seven Huang–Rhys factors, moved by 10% or more. Searching 26 crossings in all coordinates changed their barriers by about 20% of their mean, and lowered 5 by over 0.1 eV. In a small cell, VASP's HSE06 repeated 172 sums of the two relaxation energies to 0.3% of their mean in the wider gaps, and to 0.5% in the narrower. In one more it ended in another electronic state, and was 55% higher. A barrier that rests on an extended curve is rough. Searching 61 defects again, with three times the random moves, found a lower state at 7 of their 183 stable charges (4%).", "definitions": "Q is the mass-weighted distance along the straight line from the higher charge's minimum (x = 0) to the lower's (x = 1). A charge's relaxation energy is its energy at the other's structure above its own minimum. Its phonon energy is from the cell's curvature along Q about that minimum, and its Huang–Rhys factor counts the phonons in its relaxation. A barrier on the curves is the least classical energy at which the two states meet, with the carrier at its band's edge. Tunnelling or a crossing off the line can make a real activation energy far lower, and a repulsive centre's field adds to it. Marcus's is (released − λ)²/4λ, for the mean relaxation energy λ, where the two are within twofold. A capture is inverted if it releases more than the final charge's relaxation energy. Light's energies are vertical ones, between the level and that band's edge. They're given where they lie in the gap and both charges keep the carrier on the defect, and don't show that it glows. A width is at half height, for a Gaussian. It takes one vibration along the line for all those in the cell, and so is narrower than they would give wherever soft and stiff ones both take part. A cross-section is for direct capture by many phonons alone, into one final structure, and is the coefficient over √(3kT/m), with the density-of-states mass. It leaves out capture through excited or hydrogen-like states, other vibrations, Auger capture and light, so a real one can be far larger. The carrier is taken to be in its band, though many oxides trap holes by themselves. A host's atom between the sites, with an empty site beside it, has sometimes just swung aside by about 1 Å, with its bonds whole. A small v is a vacancy.", "notes_with_values_in_HSE06_unless_they_name_another_method": ["Some of these results are doubtful; see the notes after them."], "band_gap_eV": {"HSE06": 8.11, "DD-r²SCAN": 10.15, "HISS": 9.45, "r²SCAN": 7.15}, "level_above_valence_band_eV": {"HSE06": 0.1, "DD-r²SCAN": 1.12, "HISS": 0.57, "r²SCAN": -0.48}, "distance_between_the_minima_u½Å": {"HSE06": 2.04, "DD-r²SCAN": 2.29, "HISS": 2.27, "r²SCAN": 1.19}, "longest_move_of_an_atom_Å": {"HSE06": 0.19, "DD-r²SCAN": 0.22, "HISS": 0.21, "r²SCAN": 0.07}, "part_of_each_relaxation_energy_from_ions_beyond_the_cell_eV": 0.39, "states": [{"charge": 3, "net_spin_μB": 2, "structure_in_HSE06": "One La lies 0.60 Å from a 6-fold site of Al, with 10 O at 2.12 to 2.99 Å. One Si lies on a 6-fold site of Al, with 6 O at 1.78 to 1.86 Å. Those two atoms are 3.15 Å apart.", "relaxation_is_a_rough_one_from_an_extended_curve_in": "HSE06 and r²SCAN", "relaxation_energy_eV": {"HSE06": 1.34, "DD-r²SCAN": 1.45, "HISS": 1.4, "r²SCAN": 0.55}, "phonon_energy_meV": {"HSE06": 44, "DD-r²SCAN": 47, "HISS": 47, "r²SCAN": 30}, "Huang_Rhys_factor": {"HSE06": 25.0, "DD-r²SCAN": 26.0, "HISS": 25.0, "r²SCAN": 8.7}}, {"charge": 2, "net_spin_μB": 1, "structure_in_HSE06": "One La lies 0.61 Å from a 6-fold site of Al, with 11 O at 2.13 to 3.03 Å. One Si lies on a 6-fold site of Al, with 6 O at 1.79 to 1.85 Å. Those two atoms are 3.15 Å apart.", "relaxation_energy_eV": {"HSE06": 1.53, "DD-r²SCAN": 1.95, "HISS": 1.94, "r²SCAN": 0.61}, "phonon_energy_meV": {"HSE06": 54, "DD-r²SCAN": 54, "HISS": 54, "r²SCAN": 40}, "Huang_Rhys_factor": {"HSE06": 25.0, "DD-r²SCAN": 32.0, "HISS": 32.0, "r²SCAN": 9.1}}], "electron_capture": {"reaction": "La_Al–Si_Al(+3) + e⁻ → La_Al–Si_Al(+2)", "centre": "attractive", "energy_released_eV": {"HSE06": 8.02, "DD-r²SCAN": 9.03, "HISS": 8.87, "r²SCAN": 7.63}, "barrier_rests_on_an_extended_curve_in": "HSE06, DD-r²SCAN, HISS and r²SCAN", "barrier_on_the_curves_eV": {"HSE06": "over 2.5", "DD-r²SCAN": "over 2.5", "HISS": "over 2.5", "r²SCAN": "over 2.5"}, "Marcus's_barrier_eV": {"HSE06": "over 2.5", "DD-r²SCAN": "over 2.5", "HISS": "over 2.5", "r²SCAN": "over 2.5"}, "emitted_light_eV": {"HSE06": 6.49, "DD-r²SCAN": 7.08, "HISS": 6.93, "r²SCAN": 7.02}, "its_width_at_0_K_eV": {"DD-r²SCAN": 0.8, "HISS": 0.79}, "doubts_on_the_cross_section": "In HSE06 the capture releases over three times its relaxation energy, where one vibration gives far too little, and other routes usually take over. The coupling was taken at a minimum beyond the stretch over which the curves follow one orbital, so it may be another orbital's. An attractive centre often captures much faster through its hydrogen-like states.", "direct_multiphonon_cross_section_at_300_K_cm²": {"HSE06": "under 1e-24", "DD-r²SCAN": "under 1e-24", "HISS": "under 1e-24", "r²SCAN": "under 1e-24"}, "in_HSE06": {"coupling_eV_per_u½Å": 0.0094, "coupling_taken_at": "La_Al–Si_Al(+3)", "Sommerfeld_factor_at_300_K": 30.0}}, "hole_capture": {"reaction": "La_Al–Si_Al(+2) + h⁺ → La_Al–Si_Al(+3)", "centre": "repulsive", "energy_released_eV": {"HSE06": 0.1, "DD-r²SCAN": 1.12, "HISS": 0.57, "r²SCAN": -0.48}, "barrier_rests_on_an_extended_curve_in": "HSE06, DD-r²SCAN and r²SCAN", "barrier_on_the_curves_eV": {"DD-r²SCAN": 0.05}, "Marcus's_barrier_eV": {"HSE06": 0.31, "DD-r²SCAN": 0.05, "HISS": 0.18, "r²SCAN": 0.48}, "absorbed_light_that_frees_the_carrier_eV": {"HSE06": 1.63, "DD-r²SCAN": 3.07, "HISS": 2.51, "r²SCAN": 0.13}, "doubts_on_the_cross_section": "The coupling was taken at a minimum beyond the stretch over which the curves follow one orbital, so it may be another orbital's. A point charge overstates the repulsion of so heavy or weakly screened a carrier.", "direct_multiphonon_cross_section_at_300_K_cm²": {"HSE06": "under 1e-24", "DD-r²SCAN": 1.1e-20, "HISS": 6.4e-23}, "in_HSE06": {"coupling_eV_per_u½Å": 0.026, "coupling_taken_at": "La_Al–Si_Al(+3)", "Sommerfeld_factor_at_300_K": 5.9e-06}}, "agreement_between_methods": {"the_level_lies": {"in the gap's lower half": "HSE06, DD-r²SCAN and HISS", "outside the gap": "r²SCAN"}, "the_lower_barrier_on_the_curves_is": {"the hole's": "HSE06, DD-r²SCAN, HISS and r²SCAN"}, "the_electron's_capture_is": {"inverted": "HSE06, DD-r²SCAN, HISS and r²SCAN"}, "the_hole's_capture_is": {"not inverted": "HSE06, DD-r²SCAN, HISS and r²SCAN"}, "range_of_λ_among_the_hybrids_as_percent_of_its_mean": 16}, "atoms_in_HSE06": {"orbital_that_takes_the_carrier": "By Löwdin's projections at x = 0.5 and one k-point, which can make like atoms differ, it has 42% on O13 (mostly p), 27% on O8 (mostly p) and 6% on La1 (mostly d), and 13% on the half of the atoms that is furthest from the defect.", "bonds_and_near_distances_that_change_most_Å_from_+3_to_+2": ["O13–Al1 2.278 → 1.987", "O8–O13 2.13 → 2.31", "Al3–O13 1.947 → 1.808", "Al1–O10 1.803 → 1.910", "Al2–O15 1.879 → 1.974", "O8–La1 2.218 → 2.129", "O11–La1 3.095 → 3.018"], "columns": "atom | place at x = 0, in Å from the defect's middle | move to x = 1, in Å | moments at x = 0 and 1, in μB | Bader charges likewise", "nearest_atoms": ["La1 | 0.02 0.03 1.57 | -0.07 0.02 0.01 | 0.06 0.04 | 2.14 2.12", "Si1 | -0.02 -0.03 -1.57 | 0.01 -0.01 0.01 | 0.00 0.00 | 3.30 3.30", "O1 | -0.71 -1.41 -2.46 | 0.00 0.00 -0.01 | 0.00 0.00 | -1.70 -1.70", "O2 | -0.87 1.27 -2.46 | 0.00 0.00 -0.01 | 0.00 0.00 | -1.70 -1.70", "O3 | 1.53 0.07 -2.46 | 0.01 0.00 0.00 | 0.00 0.00 | -1.70 -1.70", "O4 | -1.47 -0.05 -0.43 | -0.01 -0.01 -0.02 | 0.01 0.00 | -1.66 -1.66", "O5 | 0.75 -1.27 -0.44 | -0.01 0.01 0.00 | 0.01 0.01 | -1.66 -1.66", "O6 | 0.69 1.27 -0.45 | -0.01 0.01 -0.01 | 0.00 0.00 | -1.66 -1.66", "O7 | -1.12 -1.75 1.82 | -0.01 -0.03 0.00 | 0.01 0.00 | -1.61 -1.62", "O8 | 2.21 -0.23 1.87 | -0.15 0.10 -0.04 | 0.26 0.01 | -1.43 -1.62", "O9 | -0.95 2.00 1.87 | -0.02 0.04 0.01 | 0.30 0.32 | -1.40 -1.38", "O10 | 0.66 -1.46 3.90 | 0.04 -0.01 -0.02 | 0.00 0.00 | -1.71 -1.71", "O11 | -3.06 -0.11 1.78 | 0.00 0.00 0.00 | 0.00 0.00 | -1.71 -1.71", "Al1 | 2.36 -1.44 3.29 | 0.11 0.04 -0.14 | 0.01 0.00 | 2.58 2.59", "O12 | -0.78 4.09 1.68 | -0.01 0.02 0.01 | 0.52 0.50 | -1.24 -1.26", "O13 | 3.96 -1.44 1.67 | -0.03 -0.04 0.13 | 0.56 0.00 | -1.21 -1.72", "O14 | -3.24 -2.70 1.79 | -0.01 -0.01 0.00 | 0.00 0.00 | -1.71 -1.72", "Al2 | 4.81 0.05 0.90 | -0.04 -0.09 0.07 | 0.01 0.00 | 2.59 2.59", "Al3 | 4.79 -2.84 2.72 | -0.01 0.03 -0.06 | 0.01 0.00 | 2.59 2.59", "O15 | 5.48 1.26 -0.37 | 0.00 -0.03 0.02 | 0.00 0.00 | -1.72 -1.72"]}, "curves_in_HSE06": {"columns": "x | Q in u½Å | the cell's energy in eV above its own minimum, of La_Al–Si_Al(+3) | of La_Al–Si_Al(+2). Brackets mark a point that the curve leaves out, as one charge's electrons are changing their state there or before it, and a dash one that wasn't obtained.", "points": ["-1.57 | -3.21 | 2.600 | –", "-1.16 | -2.37 | 1.402 | –", "-0.77 | -1.57 | 0.606 | –", "-0.39 | -0.80 | 0.154 | (1.462)", "0.00 | 0.00 | 0.000 | (1.136)", "0.25 | 0.51 | 0.059 | 0.736", "0.50 | 1.02 | 0.221 | 0.342", "0.75 | 1.53 | (0.435) | 0.088", "1.00 | 2.04 | (0.600) | 0.000", "1.32 | 2.69 | (0.813) | 0.153", "1.62 | 3.31 | (1.270) | 0.617", "1.92 | 3.93 | (2.057) | 1.421", "2.22 | 4.54 | – | 2.627"]}, "host_crystal": {"primitive_cell_Å": ["-4.7596 0.0000 0.0000", "2.3798 -4.1219 0.0000", "-2.3798 1.3740 4.3321"], "supercell_matrix": [[-2, -3, -1], [0, 2, -1], [3, 0, -1]], "nearest_image_Å": 12.7, "means_over_directions_in_r²SCAN": {"optical_permittivity": 3.1, "static_permittivity": 10.1, "mean_longitudinal_optical_phonon_meV": 108}, "masses_of_one_band_and_valley_in_HSE06": {"electron": {"density_of_states": 0.38, "harmonic_mean": 0.38}, "hole": {"density_of_states": 2.1, "harmonic_mean": 0.9}}}, "notes_on_the_results": {"notes_with_values_in_HSE06_unless_they_name_another_method": ["In the search for starts this pair at +3 and +2 lay above its separated parts at every Fermi level, so there it isn't bound, and would last only while they can't move.", "In HSE06, DD-r²SCAN, HISS and r²SCAN the carrier changes its orbital on the defect between the minima. The curves keep to one orbital, so barriers beyond that change are less sure.", "In r²SCAN the level lies outside the gap, so one of the two charges would give up its carrier to a band."]}, "run_times": ["HSE06 relaxation and search for lower electronic states in our DFT code, 3 runs (190 atoms): 26 to 41 s each on one H100.", "HSE06 in our DFT code: both charges' relaxations, the points of both curves, and the searches for lower electronic states (190 atoms): 214 s on one H100.", "HSE06 relaxation of the perfect supercell, and band edges in the primitive cell, in our DFT code (190 atoms): 22 s on one H200.", "HSE06 electron–phonon couplings with the band edges in our DFT code (190 atoms): 158 s on one H100.", "DD-r²SCAN in our DFT code: both charges' relaxations, the points of both curves, and the searches for lower electronic states (190 atoms): 267 s on one H100.", "DD-r²SCAN relaxation of the perfect supercell, and band edges in the primitive cell, in our DFT code (190 atoms): 14 s on one H200.", "HISS in our DFT code: both charges' relaxations, the points of both curves, and the searches for lower electronic states (190 atoms): 264 s on one H100.", "HISS relaxation of the perfect supercell, and band edges in the primitive cell, in our DFT code (190 atoms): 28 s on one H200.", "r²SCAN in our DFT code: both charges' relaxations, the points of both curves, and the searches for lower electronic states (190 atoms): 951 s on 32 vCPUs (Intel Xeon 6975P-C).", "r²SCAN relaxation of the perfect supercell, and band edges in the primitive cell, in our DFT code (190 atoms): 12 s on 32 vCPUs (AMD EPYC)."]}